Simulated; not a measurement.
{"fragment": "CH3C(O)CHCCH2", "formula": "C5H6O", "face": "ScSi(010)", "about": "Part of a network of reactions for the thermal atomic layer deposition of ScSi on itself. The slab was cut from the crystal at rev-vdW-DF2's lattice (a = 3.975, b = 9.870, c = 3.658 Å), and is 7.6 Å thick, with its lowest 50% of atoms held and Sc and Si outermost. In rev-vdW-DF2 it had the lowest surface energy of 26 endings of 9 low-index faces that aren't polar, each in its smallest cell, at chemical potentials midway between those of the film's equilibria with its two neighbouring solids. In rev-vdW-DF2's tests of this slab with Cl, CO and an adatom, a finer k-mesh than the energies' moved an energy of adsorption by up to 0.01 eV (0.6%), a wider cell (where the site was the same) by 0.007 eV (0.3%), and more held layers by 0.02 eV (1.1%), where the percentages are of those energies' mean size. Its low work function can bring the program's warning of density in the vacuum, but 7.5 Å more vacuum moved the energies of HN(CH₃)₂, CH₃ and Br by at most 0.001 eV (0.1% of their binding).", "method": "Plane-wave PAW DFT. rev-vdW-DF2 made the structures and vibrations, from starts that learned potentials proposed, and r²SCAN+rVV10, optB88-vdW and RPBE are single points on those structures. optB88-vdW is close kin to rev-vdW-DF2, so their agreement shows little, and RPBE has no dispersion, so it binds large fragments too weakly. A star marks what is adsorbed. Each fragment is alone in its cell on a clean face, where a film that grows is crowded and rough. Energies are electronic, with no zero-point energy unless they say so. The slab is Sc32Si32, with its lowest 32 atoms held, in a cell of 1.16 nm² by 25 Å, with a dipole correction. Its k-mesh is 2×2 shifted for structures and 3×3 for energies, which are extrapolated from a Gaussian smearing of 0.2 eV. Each energy had a search for lower electronic states. rev-vdW-DF2's also tested for a magnet, and the other methods have spin only where it found one. Free molecules and solids were relaxed in rev-vdW-DF2 too, in cells and meshes of their own, and each method has one cutoff for them and the slab. Atoms count as bonded within 1.22 times the sum of their covalent radii plus 0.1 Å, and hollows of different stacking aren't told apart. Wavenumbers are with the slab held still, so by the reduced mass the stretch of a bond to one of its atoms is too low, by up to about half where that atom is much the lighter.", "search": "The learned potential PET-MAD relaxed 112 starts, which were made by docking it at random sites. It then tried 96 changes to the lowest. Another learned potential relaxed 144 more starts. DFT relaxed 5 of the proposed structures.", "known_errors": ["Against 9 binding energies of H, O and small molecules on Ru, Rh and Ir, derived from measurements, the mean absolute error was 0.33 eV (29% of the mean size) in rev-vdW-DF2, 0.49 (43%) in r²SCAN+rVV10, 0.33 (29%) in optB88-vdW and 0.29 (25%) in RPBE. In rev-vdW-DF2, all of them were too strong. RPBE's error is mostly that of NH₃ and two alkanes, which it binds too weakly or not at all. In rev-vdW-DF2, 7 differences between them of over 0.2 eV (0.61 on average) were 25% off, and 100% had the right sign. So rev-vdW-DF2 missed our pass mark (0.2 eV and 25%, with differences under 50% off and 85% right in sign). Trends between faces are barely tested. No measured case had a halogen, a precursor or a large ligand, or was on Mo or a compound.", "A random 75 early fragments were searched again, about three times as hard and from another seed. In rev-vdW-DF2 that found a state over 0.1 eV lower (3% of a mean formation energy) in 6 of them, by at most 0.8 eV. The larger ones among them had had about 50 to 65 starts on PET-MAD, where later ones have 112."], "adsorption_energy_eV": {"reaction": "CH3C(O)CHCCH2(g) → CH3C(O)CHCCH2*", "rev-vdW-DF2": -3.72, "r²SCAN+rVV10": -3.95, "optB88-vdW": -3.85, "RPBE": -2.54, "range": "1.41 eV, 40% of their mean size (0.23 eV without RPBE)", "signs": "agree"}, "formation_energy_eV": {"reaction": "5 CH4(g) + H2O(g) → CH3C(O)CHCCH2* + 8 H2(g)", "rev-vdW-DF2": 3.56, "r²SCAN+rVV10": 4.17, "optB88-vdW": 3.3, "RPBE": 5.22, "range": "1.92 eV, 47% of their mean size (0.87 eV without RPBE)", "signs": "agree"}, "desorption": {"about": "Whole, by detailed balance with an ideal gas, assuming that every collision sticks with no barrier, on 15 sites a nm². It may react sooner. The adsorbate's atoms vibrate harmonically on a rigid slab, with imaginary modes and those under 50 cm⁻¹ raised to that, which understates the entropy of what is loosely bound.", "°C": [200, 300, 400], "rev-vdW-DF2_zero_point_change_on_adsorbing_eV": 0.03, "free_energy_of_adsorption_at_10_Pa_eV": {"rev-vdW-DF2": [-2.23, -1.93, -1.63], "r²SCAN+rVV10": [-2.47, -2.16, -1.86], "optB88-vdW": [-2.36, -2.06, -1.76], "RPBE": [-1.06, -0.75, -0.45]}, "log10_rate_constant_per_s": {"rev-vdW-DF2": [-19.9, -13.1, -8.3], "r²SCAN+rVV10": [-22.3, -15.1, -10.0], "optB88-vdW": [-21.2, -14.2, -9.3], "RPBE": [-7.3, -2.7, 0.5], "range": [15.0, 12.4, 10.5], "range_without_RPBE": [2.4, 2.0, 1.7]}}, "in_rev-vdW-DF2": {"bonded": "C to 1 Sc (×2); H to 1 Sc; C to 2 Sc; O to 1 Sc", "bonds_to_the_slab_Å": {"C1–Sc(s)": [2.47], "H3–Sc(s)": [2.14], "C4–Sc(s)": [2.32, 2.43], "C5–Sc(s)": [2.46], "O12–Sc(s)": [2.01]}, "own_bonds_Å": {"C1–C4": 1.35, "C4–C5": 1.47, "C5–C7": 1.39, "C7–C8": 1.51, "C7–O12": 1.32}, "bader_charge_e": -1.38, "bader_charges_e": {"C1": -0.17, "C4": -0.42, "C5": -0.21, "C7": 0.66, "C8": 0.02, "O12": -1.23}, "work_function_eV": {"clean": 2.93, "with_it": 3.12}, "d_band_centre_of_the_bonded_atoms_when_clean_eV": 1.38, "largest_move_of_a_slab_atom_Å": 0.29, "wavenumbers_cm-1": "71 80 109 129 170 176 242 283 314 371 417 473 551 574 641 712 791 889 964 1004 1027 1087 1164 1332 1338 1403 1414 1432 1501 1579 2755 2910 2975 3010 3021 3027", "poses_and_their_eV_above_it_on_the_structures_mesh": [["C to 2 Sc; H to 1 Sc; C to 2 Sc and 1 Si; C to 1 Sc; O to 1 Sc", -0.01], ["C to 1 Sc (×2); H to 1 Sc; C to 2 Sc; O to 1 Sc", 0.0], ["C to 2 Sc; H to 1 Sc; C to 2 Sc and 1 Si; C to 1 Sc; O to 1 Sc", 0.04], ["C to 1 Sc; C to 2 Sc; O to 2 Sc", 0.21], ["C to 1 Sc; C to 2 Sc; O to 1 Sc", 0.32]], "structure_Å": "C1 0.00 0.00 2.62; H2 0.12 -0.25 3.68; H3 -0.98 -0.38 2.24; C4 0.89 0.70 1.89; C5 2.02 1.41 2.51; H6 1.71 2.23 3.16; C7 3.39 1.14 2.56; C8 4.28 2.05 3.37; H9 5.09 2.42 2.73; H10 4.74 1.47 4.18; H11 3.74 2.90 3.81; O12 4.02 0.11 2.04; Sc(s) -0.41 -0.20 0.19; Sc(s) 1.80 2.18 0.18; Sc(s) 4.73 -0.31 0.21"}, "run_times": ["a search for a fragment's poses with the learned potential PET-MAD (76 atoms): 662 s on 16 vCPUs (AMD EPYC).", "relaxations with a learned potential, and not DFT (76 atoms): 25 s on one shared H100.", "rev-vdW-DF2 relaxation of a slab, 6 runs (64 to 76 atoms): 66 to 283 s each on 16 vCPUs (AMD EPYC, Intel Xeon).", "rev-vdW-DF2 single point on a slab, with a search for lower electronic states, 4 runs (64 to 76 atoms): 26 to 344 s each on 16 vCPUs (AMD EPYC, Intel Xeon).", "r²SCAN+rVV10 single point on a slab, with a search for lower electronic states, 2 runs (64 to 76 atoms): 99 to 221 s each on 16 vCPUs (AMD EPYC, Intel Xeon).", "optB88-vdW single point on a slab, with a search for lower electronic states, 2 runs (64 to 76 atoms): 34 to 49 s each on 16 vCPUs (AMD EPYC).", "RPBE single point on a slab, with a search for lower electronic states, 2 runs (64 to 76 atoms): 32 to 48 s each on 16 vCPUs (AMD EPYC, Intel Xeon).", "rev-vdW-DF2 force constants of an adsorbate by finite differences in the DFT code, 2 runs (76 atoms): 885 to 2,456 s each on 16 vCPUs (Intel Xeon)."]}